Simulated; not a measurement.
{"material": "BiSc₀.₅In₀.₅O₃/Sr₀.₅Ca₀.₅ZrO₃ on BiScO₃(001)", "family": "junctions of perovskite oxides", "design": {"substrate": "BiScO3", "face": "001", "first": "BiSc0.5In0.5O3", "second": "Sr0.5Ca0.5ZrO3"}, "junction": "BiSc₀.₅In₀.₅O₃/Sr₀.₅Ca₀.₅ZrO₃ on BiScO₃(001)", "structure": "perovskite", "substrate": "BiScO₃", "face": "(001)", "method": {"program": "dft", "version": "0.2.0 for most permittivities and relaxations of superlattices", "settings": "PAW at 520 eV. Each layer is relaxed in r²SCAN as a strained bulk crystal. Its band edges are those of a dielectric-dependent hybrid, which is PBE0 with its share of exact exchange set once to the inverse of the layer's electronic permittivity in r²SCAN. r²SCAN adds the shifts from a finer k-mesh and from spin–orbit coupling. The potentials at the atoms of an r²SCAN superlattice line up the two layers, whose middles are held while the interfaces relax, and the barriers are the mean of its two interfaces'."}, "check_against_measurements": {"summary": "The barrier for holes was compared with five measured junctions (Schafranek et al., 2011; Treske et al., 2015; Baniecki et al., 2017; Kim et al., 2019; Hoffmann et al., 2026), which are too few for a verdict. Two of the five are photoemission values that their authors think 0.3 and 0.4 eV too small, and two more junctions were left out since laboratories disagree. Its mean error was 0.58 eV in a value, more than the measured values' mean size of 0.34 eV, and 0.43 eV in a change between two junctions, which beats predicting no change (0.73 eV) only through one of the five. Two barriers calculated as 1.1 eV were measured as 0.16 and 0.30 eV, and one calculated as −0.54 eV as 0.15 eV. HSE06, which hadn't been chosen beforehand, did better on the same five, with 0.37 eV in a value and 0.16 eV in a change. The barrier for electrons did worse than predicting no change, with a mean error of 1.2 eV on six junctions, whose values were derived from valence offsets and gaps, or from tunnelling fits that their authors call underestimates (Kim et al., 2017 and 2019; Cho et al., 2021). Alloys and the gaps are unchecked.", "properties": {"barrier for holes": {"bar": "missed, with too few cases, an error in a change of 0.43 eV, against a bar of 0.35 and 0.73 for predicting no change, and an error in a value of 0.58 eV, against a bar of 0.17", "least_change_taken_as_resolved": "0.75 eV"}}, "failed": {"barrier for electrons": "an error in a change of 0.83 eV, against a bar of 0.13 and 0.27 for predicting no change"}}, "warnings": "An alloy is one small ordered cell, the interfaces are undoped, and the atoms don't vibrate. Whether a layer could be grown, or would relax its strain, separate or take another structure, is untested. Each bulk layer keeps a centre of inversion, so a ferroelectric is calculated unpolarised. The superlattice's free planes can polarise. In five junctions with a titanate, barring their moves in the plane changed the r²SCAN line-up by up to 0.05 eV. Relaxed in the DFT code's r²SCAN, eleven alloys' lattice constants lay from 0.1% below to 0.8% above the interpolated ones, so an alloy's strains can be out by that much. Two B cations in equal amounts are in rock-salt order, whose gap may be far from a random alloy's. The layers share an AO plane at one interface and a BO₂ plane at the other, and the barriers are the mean of the two. Those planes leave no charge even where the cations' valences differ, so any electron gas is left out.", "definitions": "The barrier for electrons is the second layer's conduction edge less the first's, and that for holes is the first's valence edge less the second's. Of the four methods, the last is the result, and the only one that the check against measurements speaks of. The substrate only sets the lattice in the plane. Strain is positive under tension, against a lattice that in an alloy is interpolated linearly between calculated ones.", "barriers_from_the_first_layer_into_the_second_eV": {"r²SCAN": {"electrons": 0.325, "holes": 0.813}, "HSE06": {"electrons": 0.431, "holes": 1.079}, "dielectric-dependent hybrid": {"electrons": 0.629, "holes": 1.367}, "that hybrid with spin–orbit coupling": {"electrons": 1.114, "holes": 1.327}}, "calculated_alignment": "straddling (type I)", "layers": [{"material": "BiSc₀.₅In₀.₅O₃", "is_an_ordered_model_of_an_alloy": true, "strains_along_the_cell_vectors_in_the_plane_percent": [-0.84, -0.84], "principal_strains_in_the_plane_percent": [-0.84, -0.84], "strain_along_the_growth_percent": 0.65, "mean_bonds_A": {"In–O": 2.174, "Sc–O": 2.113}, "mean_B_O_B_angles_degrees": {"in the plane": 141.7, "across the plane": 141.3}, "electronic_permittivity_r2scan": 5.86, "share_of_exact_exchange": 0.171, "orbitals_of_the_edges_r2scan": {"valence": {"O 2p": 0.803, "In 4d": 0.005, "Bi 6s": 0.18, "Bi 6p": 0.008}, "conduction": {"O 2s": 0.17, "O 2p": 0.131, "In 5s": 0.076, "Sc 4s": 0.009, "Sc 3d": 0.14, "Bi 6p": 0.47}}, "gap_eV": {"r²SCAN": 3.219, "HSE06": 3.895, "dielectric-dependent hybrid": 4.022, "that hybrid with spin–orbit coupling": 3.562}, "structure_before_relaxing_A": {"symbols": ["O", "O", "O", "O", "O", "O", "O", "O", "O", "O", "O", "O", "In", "Sc", "Sc", "In", "Bi", "Bi", "Bi", "Bi"], "cell": [[5.697, 0.0, 0.0], [0.0, 5.697, 0.0], [0.0, 0.0, 8.165]], "positions": [[1.281825, 1.566675, -0.204142], [4.130325, 1.281825, 0.204142], [1.566675, 4.415175, -0.204142], [4.415175, 4.130325, 0.204142], [0.284827, 0.0, 2.04125], [2.563673, 2.8485, 2.04125], [1.281825, 1.566675, 4.286642], [4.130325, 1.281825, 3.878359], [1.566675, 4.415175, 4.286642], [4.415175, 4.130325, 3.878359], [-0.284827, 0.0, 6.12375], [3.133327, 2.8485, 6.12375], [0.0, 0.0, 0.0], [2.8485, 2.8485, 0.0], [0.0, 0.0, 4.0825], [2.8485, 2.8485, 4.0825], [2.8485, 0.0, 2.04125], [0.0, 2.8485, 2.04125], [2.8485, 0.0, 6.12375], [0.0, 2.8485, 6.12375]]}, "structure_after_relaxing_A": {"symbols": ["O", "O", "O", "O", "O", "O", "O", "O", "O", "O", "O", "O", "In", "Sc", "Sc", "In", "Bi", "Bi", "Bi", "Bi"], "cell": [[5.697, 0.0, 0.0], [0.0, 5.697, 0.0], [0.030945, 0.0, 8.1767]], "positions": [[1.110222, 1.785488, 7.690339], [3.859691, 1.086172, 0.459762], [1.868254, 4.610828, 7.716938], [4.617722, 3.911512, 0.486361], [0.69839, 0.193521, 2.073786], [2.165582, 3.042021, 2.014564], [1.026663, 1.762328, 4.548112], [3.94325, 1.063012, 3.601989], [1.784695, 4.633988, 4.574711], [4.701282, 3.934672, 3.628588], [5.029554, -0.193521, 6.102914], [3.562363, 2.654979, 6.162136], [0.0, 0.0, 0.0], [2.8485, 2.8485, 0.0], [0.015472, 0.0, 4.08835], [2.863972, 2.8485, 4.08835], [2.905969, -0.212925, 2.031088], [-0.041997, 2.635575, 2.057262], [2.821976, 0.212925, 6.145612], [0.072941, 3.061425, 6.119438]]}}, {"material": "Sr₀.₅Ca₀.₅ZrO₃", "is_an_ordered_model_of_an_alloy": true, "strains_along_the_cell_vectors_in_the_plane_percent": [-0.78, -0.78], "principal_strains_in_the_plane_percent": [-0.78, -0.78], "strain_along_the_growth_percent": 0.76, "mean_bonds_A": {"Zr–O": 2.096}, "mean_B_O_B_angles_degrees": {"in the plane": 149.6, "across the plane": 151.5}, "electronic_permittivity_r2scan": 4.26, "share_of_exact_exchange": 0.235, "orbitals_of_the_edges_r2scan": {"valence": {"O 2p": 0.987, "Zr 4p": 0.01}, "conduction": {"O 2p": 0.033, "Zr 4d": 0.967}}, "gap_eV": {"r²SCAN": 4.356, "HSE06": 5.405, "dielectric-dependent hybrid": 6.018, "that hybrid with spin–orbit coupling": 6.003}, "structure_before_relaxing_A": {"symbols": ["O", "O", "O", "O", "O", "O", "O", "O", "O", "O", "O", "O", "Zr", "Zr", "Zr", "Zr", "Sr", "Ca", "Sr", "Ca"], "cell": [[5.697, 0.0, 0.0], [0.0, 5.697, 0.0], [0.0, 0.0, 8.158423]], "positions": [[1.281825, 1.566675, -0.203971], [4.130325, 1.281825, 0.203971], [1.566675, 4.415175, -0.203971], [4.415175, 4.130325, 0.203971], [0.284835, 0.0, 2.039606], [2.563665, 2.8485, 2.039606], [1.281825, 1.566675, 4.283182], [4.130325, 1.281825, 3.87524], [1.566675, 4.415175, 4.283182], [4.415175, 4.130325, 3.87524], [-0.284835, 0.0, 6.118817], [3.133335, 2.8485, 6.118817], [0.0, 0.0, 0.0], [2.8485, 2.8485, 0.0], [0.0, 0.0, 4.079211], [2.8485, 2.8485, 4.079211], [2.8485, 0.0, 2.039606], [0.0, 2.8485, 2.039606], [2.8485, 0.0, 6.118817], [0.0, 2.8485, 6.118817]]}, "structure_after_relaxing_A": {"symbols": ["O", "O", "O", "O", "O", "O", "O", "O", "O", "O", "O", "O", "Zr", "Zr", "Zr", "Zr", "Sr", "Ca", "Sr", "Ca"], "cell": [[5.697, 0.0, 0.0], [0.0, 5.697, 0.0], [0.0, 0.0, 8.181519]], "positions": [[1.132207, 1.717056, 7.735037], [3.986902, 1.140051, 0.275603], [1.710098, 4.556949, 7.905916], [4.564793, 3.979944, 0.446482], [0.42235, 0.276317, 2.04538], [2.313988, 2.887948, 2.04538], [1.132207, 1.717056, 4.537241], [3.986902, 1.140051, 3.815157], [1.710098, 4.556949, 4.366363], [4.564793, 3.979944, 3.644278], [5.27465, -0.276317, 6.136139], [3.383012, 2.809052, 6.136139], [-0.0, -0.0, 0.0], [2.8485, 2.8485, 0.0], [-0.0, -0.0, 4.09076], [2.8485, 2.8485, 4.09076], [2.8842, -0.204509, 2.04538], [-0.021943, 2.640837, 2.04538], [2.8128, 0.204509, 6.136139], [0.021943, 3.056163, 6.136139]]}}], "superlattice": {"thicknesses_A": {"BiSc₀.₅In₀.₅O₃": 22.5, "Sr₀.₅Ca₀.₅ZrO₃": 26.6}, "atoms_held": [1, 3, 6, 8, 11, 14, 17, 20, 23, 26, 29, 31, 34, 36, 39, 42, 45, 48, 51, 53, 56, 59, 63, 66, 70, 73, 76, 79, 82, 85, 89, 92, 95, 98, 102, 105, 108, 111, 115, 118], "structure_before_relaxing_A": {"symbols": ["O", "O", "O", "O", "O", "O", "O", "O", "O", "O", "O", "O", "O", "O", "O", "O", "O", "O", "O", "O", "O", "O", "O", "O", "O", "O", "O", "O", "O", "O", "O", "O", "O", "In", "In", "In", "Sc", "Sc", "Sc", "Sc", "Sc", "In", "In", "In", "Bi", "Bi", "Bi", "Bi", "Bi", "Bi", "Bi", "Bi", "Bi", "Bi", "Bi", "O", "O", "O", "O", "O", "O", "O", "O", "O", "O", "O", "O", "O", "O", "O", "O", "O", "O", "O", "O", "O", "O", "O", "O", "O", "O", "O", "O", "O", "O", "O", "O", "O", "O", "O", "O", "O", "O", "O", "Zr", "Zr", "Zr", "Zr", "Zr", "Zr", "Zr", "Zr", "Zr", "Zr", "Zr", "Zr", "Zr", "Sr", "Sr", "Sr", "Ca", "Ca", "Ca", "Sr", "Sr", "Sr", "Sr", "Ca", "Ca", "Ca"], "cell": [[5.697, 0.0, 0.0], [0.0, 5.697, 0.0], [0.085099, 0.0, 49.075862]], "positions": [[1.164376, 1.785488, 48.589501], [1.110222, 1.785488, 7.690339], [1.141167, 1.785488, 15.867039], [3.890636, 1.086172, 8.636462], [3.921581, 1.086172, 16.813162], [1.922408, 4.610828, 48.6161], [1.868254, 4.610828, 7.716938], [1.899199, 4.610828, 15.893638], [4.648667, 3.911512, 8.663061], [4.679612, 3.911512, 16.839761], [0.69839, 0.193521, 2.073786], [0.729335, 0.193521, 10.250486], [0.76028, 0.193521, 18.427186], [2.165582, 3.042021, 2.014564], [2.196527, 3.042021, 10.191264], [2.227472, 3.042021, 18.367964], [1.026663, 1.762328, 4.548112], [1.057608, 1.762328, 12.724812], [1.088553, 1.762328, 20.901512], [3.94325, 1.063012, 3.601989], [3.974195, 1.063012, 11.778689], [4.00514, 1.063012, 19.955389], [1.784695, 4.633988, 4.574711], [1.81564, 4.633988, 12.751411], [1.846585, 4.633988, 20.928111], [4.701282, 3.934672, 3.628588], [4.732227, 3.934672, 11.805288], [4.763172, 3.934672, 19.981988], [5.029554, 5.503479, 6.102914], [5.060499, 5.503479, 14.279614], [3.562363, 2.654979, 6.162136], [3.593308, 2.654979, 14.338836], [3.624253, 2.654979, 22.515536], [0.0, 0.0, -0.0], [0.030945, 0.0, 8.1767], [0.06189, 0.0, 16.3534], [2.879445, 2.8485, 8.1767], [2.91039, 2.8485, 16.3534], [0.015472, 0.0, 4.08835], [0.046417, 0.0, 12.26505], [0.077362, 0.0, 20.44175], [2.863972, 2.8485, 4.08835], [2.894917, 2.8485, 12.26505], [2.925862, 2.8485, 20.44175], [2.905969, 5.484075, 2.031088], [2.936914, 5.484075, 10.207788], [2.967859, 5.484075, 18.384488], [5.655003, 2.635575, 2.057262], [5.685948, 2.635575, 10.233962], [5.716893, 2.635575, 18.410662], [2.821976, 0.212925, 6.145612], [2.852921, 0.212925, 14.322312], [0.072941, 3.061425, 6.119438], [0.103886, 3.061425, 14.296138], [0.134831, 3.061425, 22.472838], [1.217306, 1.717056, 24.084823], [1.217306, 1.717056, 32.266342], [1.217306, 1.717056, 40.447861], [4.072001, 1.140051, 24.806908], [4.072001, 1.140051, 32.988427], [4.072001, 1.140051, 41.169946], [3.986902, 1.140051, 0.275603], [1.795197, 4.556949, 24.255702], [1.795197, 4.556949, 32.437221], [1.795197, 4.556949, 40.61874], [4.649892, 3.979944, 24.977787], [4.649892, 3.979944, 33.159306], [4.649892, 3.979944, 41.340825], [4.564793, 3.979944, 0.446482], [0.507449, 0.276317, 26.576685], [0.507449, 0.276317, 34.758204], [0.507449, 0.276317, 42.939723], [2.399087, 2.887948, 26.576685], [2.399087, 2.887948, 34.758204], [2.399087, 2.887948, 42.939723], [1.217306, 1.717056, 29.068546], [1.217306, 1.717056, 37.250065], [1.217306, 1.717056, 45.431584], [4.072001, 1.140051, 28.346462], [4.072001, 1.140051, 36.527981], [4.072001, 1.140051, 44.7095], [1.795197, 4.556949, 28.897668], [1.795197, 4.556949, 37.079187], [1.795197, 4.556949, 45.260706], [4.649892, 3.979944, 28.175583], [4.649892, 3.979944, 36.357102], [4.649892, 3.979944, 44.538621], [5.359749, 5.420683, 22.485925], [5.359749, 5.420683, 30.667444], [5.359749, 5.420683, 38.848963], [5.359749, 5.420683, 47.030482], [3.468111, 2.809052, 30.667444], [3.468111, 2.809052, 38.848963], [3.468111, 2.809052, 47.030482], [0.085099, -0.0, 24.531305], [0.085099, -0.0, 32.712824], [0.085099, -0.0, 40.894343], [2.933599, 2.8485, 24.531305], [2.933599, 2.8485, 32.712824], [2.933599, 2.8485, 40.894343], [2.8485, 2.8485, -0.0], [0.085099, -0.0, 28.622065], [0.085099, -0.0, 36.803584], [0.085099, -0.0, 44.985103], [2.933599, 2.8485, 28.622065], [2.933599, 2.8485, 36.803584], [2.933599, 2.8485, 44.985103], [2.969299, 5.492491, 26.576685], [2.969299, 5.492491, 34.758204], [2.969299, 5.492491, 42.939723], [0.063156, 2.640837, 26.576685], [0.063156, 2.640837, 34.758204], [5.760156, 2.640837, 42.939723], [2.897899, 0.204509, 22.485925], [2.897899, 0.204509, 30.667444], [2.897899, 0.204509, 38.848963], [2.897899, 0.204509, 47.030482], [0.107042, 3.056163, 30.667444], [0.107042, 3.056163, 38.848963], [0.107042, 3.056163, 47.030482]]}, "structure_after_relaxing_A": {"symbols": ["O", "O", "O", "O", "O", "O", "O", "O", "O", "O", "O", "O", "O", "O", "O", "O", "O", "O", "O", "O", "O", "O", "O", "O", "O", "O", "O", "O", "O", "O", "O", "O", "O", "In", "In", "In", "Sc", "Sc", "Sc", "Sc", "Sc", "In", "In", "In", "Bi", "Bi", "Bi", "Bi", "Bi", "Bi", "Bi", "Bi", "Bi", "Bi", "Bi", "O", "O", "O", "O", "O", "O", "O", "O", "O", "O", "O", "O", "O", "O", "O", "O", "O", "O", "O", "O", "O", "O", "O", "O", "O", "O", "O", "O", "O", "O", "O", "O", "O", "O", "O", "O", "O", "O", "O", "Zr", "Zr", "Zr", "Zr", "Zr", "Zr", "Zr", "Zr", "Zr", "Zr", "Zr", "Zr", "Zr", "Sr", "Sr", "Sr", "Ca", "Ca", "Ca", "Sr", "Sr", "Sr", "Sr", "Ca", "Ca", "Ca"], "cell": [[5.697, 0.0, 0.0], [0.0, 5.697, 0.0], [0.085099, 0.0, 49.075862]], "positions": [[1.175567, 1.814149, 48.609314], [1.110222, 1.785488, 7.690339], [1.128319, 1.785278, 15.867794], [3.890636, 1.086172, 8.636462], [3.904785, 1.072351, 16.814569], [1.896564, 4.61143, 48.790802], [1.868254, 4.610828, 7.716938], [1.89461, 4.608333, 15.886992], [4.648667, 3.911512, 8.663061], [4.673558, 3.909329, 16.858744], [0.682396, 0.220979, 2.087901], [0.729335, 0.193521, 10.250486], [0.744463, 0.218638, 18.402371], [2.185537, 3.013945, 2.040055], [2.196527, 3.042021, 10.191264], [2.229037, 3.004504, 18.337178], [1.034748, 1.762916, 4.560117], [1.057608, 1.762328, 12.724812], [1.094839, 1.737535, 20.83086], [3.97091, 1.0864, 3.581471], [3.974195, 1.063012, 11.778689], [3.963506, 1.015294, 19.980723], [1.794649, 4.640875, 4.570016], [1.81564, 4.633988, 12.751411], [1.705308, 4.522547, 20.865805], [4.711026, 3.930227, 3.648977], [4.732227, 3.934672, 11.805288], [4.786432, 3.8586, 20.127151], [5.02683, 5.50687, 6.106954], [5.060499, 5.503479, 14.279614], [3.566387, 2.654836, 6.171082], [3.593308, 2.654979, 14.338836], [3.558666, 2.742204, 22.504036], [0.009899, 0.012902, -0.018783], [0.030945, 0.0, 8.1767], [0.050521, -0.009472, 16.342156], [2.879445, 2.8485, 8.1767], [2.915801, 2.850419, 16.34646], [0.012207, 0.004044, 4.090718], [0.046417, 0.0, 12.26505], [0.085984, 0.002855, 20.451445], [2.871782, 2.848039, 4.105325], [2.894917, 2.8485, 12.26505], [2.901896, 2.84218, 20.419008], [2.879584, 5.485695, 2.02015], [2.936914, 5.484075, 10.207788], [2.947013, 5.496336, 18.375398], [5.638588, 2.627594, 2.067749], [5.685948, 2.635575, 10.233962], [5.747671, 2.606051, 18.430233], [2.818443, 0.213075, 6.150725], [2.852921, 0.212925, 14.322312], [0.073874, 3.064867, 6.117594], [0.103886, 3.061425, 14.296138], [0.101968, 3.158865, 22.297597], [1.29415, 1.698909, 24.086615], [1.217306, 1.717056, 32.266342], [1.21809, 1.716236, 40.446035], [4.156064, 1.226922, 24.922762], [4.072001, 1.140051, 32.988427], [4.074817, 1.143561, 41.171346], [3.8739, 1.107418, 0.453103], [1.831387, 4.590957, 24.267913], [1.795197, 4.556949, 32.437221], [1.795142, 4.555251, 40.612402], [4.639764, 4.042131, 25.025279], [4.649892, 3.979944, 33.159306], [4.646807, 3.979806, 41.337673], [4.57242, 3.934886, 0.500569], [0.543257, 0.282807, 26.594373], [0.507449, 0.276317, 34.758204], [0.514216, 0.270252, 42.931181], [2.383779, 2.908102, 26.587231], [2.399087, 2.887948, 34.758204], [2.393821, 2.892663, 42.934258], [1.229378, 1.720213, 29.084376], [1.217306, 1.717056, 37.250065], [1.227767, 1.714771, 45.414827], [4.093843, 1.165941, 28.344394], [4.072001, 1.140051, 36.527981], [4.080444, 1.149406, 44.674339], [1.798725, 4.562659, 28.920593], [1.795197, 4.556949, 37.079187], [1.799233, 4.548378, 45.263548], [4.647177, 3.996483, 28.183642], [4.649892, 3.979944, 36.357102], [4.653031, 3.971956, 44.535567], [5.305939, 5.504419, 22.500929], [5.358587, 5.424593, 30.672303], [5.359749, 5.420683, 38.848963], [5.328864, 5.41471, 46.987808], [3.473743, 2.811192, 30.673045], [3.468111, 2.809052, 38.848963], [3.488112, 2.761771, 47.037128], [0.094753, 0.018637, 24.553337], [0.085099, 0.0, 32.712824], [0.085564, -0.002543, 40.894406], [2.949445, 2.870646, 24.570059], [2.933599, 2.8485, 32.712824], [2.933062, 2.848161, 40.885228], [2.791664, 2.865811, -0.056291], [0.094085, 0.005601, 28.627408], [0.085099, 0.0, 36.803584], [0.080827, 0.00245, 44.989025], [2.932159, 2.858868, 28.6327], [2.933599, 2.8485, 36.803584], [2.932222, 2.847089, 44.958049], [2.981702, 5.512897, 26.592262], [2.969299, 5.492491, 34.758204], [2.966747, 5.491139, 42.928457], [0.035916, 2.634853, 26.588426], [0.063156, 2.640837, 34.758204], [5.753263, 2.630093, 42.929474], [2.86812, 0.24424, 22.4568], [2.902777, 0.210715, 30.674951], [2.897899, 0.204509, 38.848963], [2.894633, 0.218044, 47.00678], [0.109244, 3.06111, 30.671648], [0.107042, 3.056163, 38.848963], [0.098442, 3.08756, 46.972145]]}}, "run_times": ["r²SCAN relaxation of a strained layer in the DFT code, 4 runs (20 atoms): 36 to 74 s each on 16 vCPUs (AMD EPYC).", "r²SCAN bands and permittivity of a strained layer in the DFT code, 2 runs (20 atoms): 85 to 174 s each on 16 vCPUs (AMD EPYC, Intel Xeon).", "r²SCAN, HSE06, dielectric-dependent hybrid and spin–orbit levels of a strained layer in the DFT code, 2 runs (20 atoms): 231 to 373 s each on 16 vCPUs (Intel Xeon).", "r²SCAN relaxation of the superlattice (120 atoms): 225 s on 16 vCPUs (AMD EPYC)."]}